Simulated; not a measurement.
{"formula": "K2Ni2NpS4", "space_group": "C2/m", "property": "refractive index and optical absorption", "method": {"name": "r²SCAN by independent particles, moved to HSE06's gap, without excitons, local fields, phonons or spin–orbit coupling", "program": "dft", "known_error": "We have no test on magnets, and in our tests on 54 other crystals with direct gaps over 1.2 eV, it missed the refractive index measured below the gap by 3% on average."}, "notes": ["Spin–orbit coupling, which is left out, splits a partly filled f shell, and may change the gap and this spectrum markedly.", "HSE06 can open a false gap in a magnetic chalcogenide, pnictide or intermetallic compound of V, Cr, Fe, Co or Ni that is really a metal, or make a real gap far too wide: in one of our tests three times the measured one.", "The onsets share the error of HSE06's gap. We have no test on such magnets, and in our tests on four magnetic dioxides of actinides HSE06 missed the measured gap by 0.3 eV on average.", "The remaining notes are on the crystal's structure and ground state.", "A partly filled 5f shell has several states in r²SCAN, and a calculation can end in one that is up to 0.1 eV per atom above the lowest, with another gap and another ranking of the magnetic orders.", "The ground state's moments on neptunium are the spins alone, without the orbital moments that spin–orbit coupling brings. The real moments on neptunium, and their order, may be quite different, or they may vanish.", "r²SCAN puts the filled 5f levels of neptunium too high and the empty ones too low, so the real gap may be much wider than r²SCAN's.", "r²SCAN can choose the wrong magnetic order, or give one to a crystal that really has none."], "caution": "Some of these results are doubtful; see the notes after them.", "structure": {"cell": {"a": 14.223, "b": 3.865, "c": 7.612, "beta": 110.11}, "sites": [["K", "4i", 0.1333, 0, 0.5572], ["Ni", "4i", 0.3109, 0, 0.0081], ["Np", "2a", 0, 0, 0], ["S", "4i", 0.2011, 0, 0.1712], ["S", "4i", 0.4729, 0, 0.2299]], "relaxed_in": "r²SCAN", "starting_structure": "a calculated one from the Alexandria database"}, "values": {"refractive_index_at_long_wavelengths": 2.65, "electronic_permittivity": 7.12, "refractive_index_at_589_nm": 3.74, "refractive_index_at_589_nm_by_polarisation": {"nearly perpendicular to the ab plane": 2.37, "at 12° from b": 3.72, "at 11° from a": 5.03}, "birefringence_at_long_wavelengths": 0.81, "birefringence_at_589_nm": 2.653, "abbe_number": null, "onset_of_direct_absorption_at_1_per_μm_eV": 1.89, "onset_above_band_gap_eV": 0.19, "onset_of_direct_absorption_at_10_per_μm_eV": 1.97, "direct_absorption_at_589_nm_per_μm": 22, "efficiency_of_an_ideal_solar_cell_0.5_μm_thick_by_direct_absorption_percent": 22.3}, "ground_state": {"method": "r²SCAN", "program": "dft", "energy_above_hull_meV_per_atom": 22, "magnetic_order": "antiferromagnetic"}, "notes_on_the_results": {"notes": ["Every transition is moved up by 1.26 eV, which makes the least direct gap 1.86 eV, as in HSE06. The band gap in HSE06 is 1.70 eV, and without phonons nothing is absorbed between the two.", "The transition across r²SCAN's least direct gap is forbidden or nearly so: its Kane energy 2|p|²/m is under 0.01 eV. No transition at that point up to 3.0 eV higher has a mean Kane energy of 1 eV.", "Some polarisation reaches 1 per μm at 1.88 eV, and at 2.06 eV all of them do, a spread of 0.19 eV. The first polarisation lies at 19° from b and the last nearly perpendicular to the ab plane, 87° apart.", "Up to 9 eV, the mean ε₂, smoothed by 0.1 eV, has peaks of 8.3 at 2.2 eV, 4.0 at 3.5 eV and 4.7 at 5.6 eV.", "Light of 589 nm lies above the direct gap, so the index there is the real part of a complex one, which we haven't tested and which can change fast with the wavelength. The mean index doesn't rise from 656 nm to 486, where it is 3.53 and 2.34, so it has no Abbe number.", "The mean indices, the absorption, its onsets and the efficiency are from n and k averaged over the three principal polarisations, whose permittivities are the eigenvalues of the complex tensor. The electronic permittivity is the mean of those eigenvalues in the static limit, and so needn't be the mean index squared. At 589 nm the three polarisations have indices of 2.38, 3.82 and 5.03, and coefficients 4πk/λ of 1.6, 12 and 51 per μm. The principal polarisations aren't all linear here, so their indices differ from those of linear ones, which give the birefringence. The onsets that are given for single polarisations are for linear ones, which needn't be these. Where the polarisations differ much, a real film or powder can be far from their mean, depending on its grains' size and orientation.", "Sunlight (AM1.5G) offers 22.3 mA/cm² above the band gap of 1.70 eV, of which a film 500 nm thick on a mirror, with no reflection at its front, absorbs 17.4 by direct transitions. With only the radiative loss of a perfect absorber with that gap, a film's efficiency would be 22.3%. That is as uncertain as the absorption near the edge.", "The shift exceeds the gap that it corrects, so the strength of the absorption near the edge is uncertain. Where that absorption is strong, the index is uncertain too, even at long wavelengths. In a magnet one shift for all transitions is crude, and those within an ion's own shell, which colour many such crystals, are missing. Its magnetic order, with its orbitals, has less symmetry than the given structure, and so adds to any difference between polarisations. Domains, or warmth, would average that part out. With Np, spin–orbit coupling could lower the edge by anything from almost nothing to about 1.2 eV, and no value from this spectrum is corrected for that. If p, d or f levels of Np form a band edge, spin–orbit coupling mixes them, which can brighten a weak or forbidden transition, though not one that parity forbids, and can shrink the spread between polarisations. r²SCAN misplaces the f levels of Np, so the transitions from or to them are unreliable.", "The remaining notes are on the crystal's structure and ground state.", "In its magnetic order, a distortion strains the crystal by up to 0.5% and shifts atoms by up to 0.10 Å, which is averaged out in the structure that is given."]}, "run_times": {"this_property": ["HSE06 single point with band energies, 2 runs (18 atoms, 3×3×3 k-mesh, bands at 9 k-points, spin-polarised): 37 to 51 min each on 16 vCPUs.", "PBEsol+U single point, 2 runs (18 atoms, 8 k-points, spin-polarised): 11 s to 1.9 min each on 4 vCPUs (AMD EPYC).", "PBEsol+U search for the lowest filling of the orbitals (18 atoms, 8 k-points, spin-polarised, light settings): 2.1 min on 4 vCPUs (AMD EPYC).", "r²SCAN single point with independent-particle optics, 2 runs (18 atoms, 256 k-points, spin-polarised): 4.2 min (1 k-point for the optics, 70 empty bands) and 2.3 h (118 empty bands, k·p interpolation between the k-points) on 16 vCPUs (Intel Xeon).", "Together these used 61 vCPU-hours."]}}